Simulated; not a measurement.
{"title": "HBr turning OH into H₂O, on bare bixbyite In₂O₃(111) (after 1 HBr)", "sort": "an anion's removal by an acid", "process": "chemical etching, by neutral molecules or atoms in a vacuum, with no ions, light or solvent", "equation": "*In + *OH + HBr(g) → *In–Br + H₂O(g)", "notation": "A star marks an atom that is bound to the rest of the solid, a dot a dangling bond, and (g) one molecule or atom in the gas. A cation is written with every halogen that touches it, shared ones included, and without its other anions, so that isn't its valence.", "surface": "bare bixbyite In₂O₃(111). The surface had already been through *In + *O + HBr(g) → *In–Br + *O–H. Each earlier step gave the lowest such product that a search found, whatever its barrier.", "molecules": ["HBr, hydrogen bromide"], "series": [{"series": "A molecule parts over two of the surface's atoms (the etchant: HBr; the proton's relay: none; the earlier steps: 1 × HBr on one anion; the atoms to which its halves are drawn: a cation and OH)", "what_changes": "the surface and its site", "here": "bare bixbyite In₂O₃(111); In and OH"}, {"series": "A molecule parts over two of the surface's atoms (the etchant: HX; the proton's relay: none; the surface: bare bixbyite In₂O₃(111); the earlier steps: 1 × HX on one O; the atoms to which its halves are drawn: In and OH)", "what_changes": "the halogen X", "here": "Br"}], "method": {"slab": "The slab was cut from the bulk crystal, with 3 trilayers, of which the lowest is held. Its back is bare and relaxed. For this record DFT relaxed all but the 40 held atoms of the slab's 122 (In₄₈HO₇₂Br), in a periodic cell of 14.32 by 14.32 Å at 120° (1.78 nm²) that is 25 Å high. The cell's sides and the held atoms' places were set beforehand, with our DFT code, another plane-wave PAW code.", "dft": "Plane-wave PAW DFT in VASP 6.6.1, with a cutoff of 500 eV, the Γ point alone, Gaussian smearing of 0.01 eV and a dipole correction. Each gas is one molecule in a box, at the same cutoff. The PAW datasets are VASP's Br_GW, H_GW, In_d and O_GW_new, whose projectors are applied in real space on slabs. Structures were converged on r²SCAN+rVV10's own forces, to 0.03 eV/Å unless a doubt says otherwise, by our optimiser, in which a learned potential only chooses the next point. Each energy is then a single point from a fresh start, with its total moment held at a whole number. Where a closed shell on a slab had orbitals that polarise easily, or a narrow gap, a start with opposed moments was tried too, and a triplet if that won, if the gap was narrow or, in r²SCAN+rVV10, if one atom had filled and empty levels close together. A molecule with a small gap was tried at other total moments. Other methods began from r²SCAN+rVV10's moments, and on a slab kept an open shell's total. The lowest state is given, and that search can miss a lower one. The values in HSE06-D3(BJ), rev-vdW-DF2 and RPBE are such single points on r²SCAN+rVV10's structures, and not those methods' own minima or saddles. RPBE has no dispersion term, so can put a state that dispersion binds, as it does a large adsorbed molecule, far too high. Short launches in RPBE start each run, seed its spins, and print the charges of r²SCAN+rVV10's orbitals, which they then hold still. Their energies and forces, of which VASP can warn, aren't used. HSE06's exact exchange is on VASP's coarser grid (PRECFOCK = Fast), which by an estimate puts about 1% of such cases off by 0.02 to 0.05 eV, or over 10% of a small value.", "search": "Paths were searched with the potential PET-MAD (PET-MAD-S 1.6, learned from r²SCAN without spin), with D3(BJ) added. From 4 choices of reacting atoms it relaxed 319 poses with the bonds half made, tried to climb from 38 of them to saddles, and drove the bonds from 78 other starts, and found 1 path. The choices were of these sorts: over two bonded atoms; over two atoms that aren't bonded. 2 of the lowest paths were then tried in DFT. A path, or another reaction altogether, may exist. Beside those counts, a second search from 33 new starts, with another learned potential, offered DFT one further path. The lowest product was also sought by a second search, from new starts.", "zero_point_terms": "They are harmonic, from the vibrations of 19 atoms at and around the reacting bonds, with all the others held. DFT's are from central differences of 0.03 Å, which soften the turning of an X–H, so that a free H₂'s or HF's reads up to about 200i cm⁻¹. "}, "known_errors": ["This sort of step hasn't been checked against measurements. Where 17 saddles from the same search were set against experiments, mostly for small molecules on silicon and metals, r²SCAN+rVV10's energy from the gas was off by 0.38 eV on average (70% of their mean size), and too low in 16. These checks, and any counts of repeated searches, are from calculations in our DFT code, another code. The quickest 26 of 28 steps that were searched afresh in both codes had the same sort of outcome, though in one a search found only a part of the path. Their r²SCAN+rVV10 barriers and other energies differed by a mean 0.018 eV (under 2%), and by at most 0.05 eV but for two reaction energies (0.13 and 0.28 eV), whose searches probably found different products. The other 2 weren't compared.", "In a random 44 steps with a whole barrier, a harder search from another seed moved that by a mean 0.04 eV (3%), and lowered no highest saddle by over 0.05 eV, but in two it found only a barrier 0.3 or 0.5 eV (5 or 48%) higher. Of eight with a partial or stray path, it lowered one by 1.05 eV (75% of those barriers' mean). Of 11 with no barrier, it gave a saddle in one. ", "Energies are electronic ones, extrapolated to no smearing, with no zero-point, thermal or entropy terms and no spin–orbit coupling. They hold for this slab and coverage, and the slab's size wasn't varied for this case.", "A surface that earlier steps prepared may not be in its lowest form. "], "doubts": ["Some of these results are doubtful; see the notes after them."], "reacting_bonds": {"mechanism_searched": "The molecule's Br goes to In. Its H goes to OH, which leaves as H₂O.", "where_the_product's_search_began": "over two bonded atoms", "bonds_to_form": ["In103–Br123", "O118–H124"], "bonds_to_break": ["Br123–H124"], "bonds_free_to_break_or_stay": ["O118–In95", "O118–In100", "O118–In103"]}, "outcome": "No path for this step was found, so the barrier is unknown. The search ended thus: “It reacted in another way first.” The product is the lowest that a separate search with the potential found, relaxed by DFT.", "values": [{"quantity": "barrier", "definition": "No path was found.", "eV": null}, {"quantity": "reaction energy", "definition": "The energy of the products apart less that of the reactants apart. It's negative where the step releases energy.", "eV": {"r²SCAN+rVV10": -0.54, "HSE06-D3(BJ)": -0.78, "rev-vdW-DF2": -0.54, "RPBE": -0.39}, "agreement": "The slab's 3 methods with dispersion agree on the sign, and span 0.24 eV, or 44% of r²SCAN+rVV10's value. RPBE, without dispersion, has the same sign as r²SCAN+rVV10.", "zero_point_term_to_add_eV": {"r²SCAN+rVV10": 0.06}}], "states": {"about": "All of these are r²SCAN+rVV10's, unless a key names another method. An atom's number is its place in the cell, and a bonded neighbour is any atom within about 1.3 times the sum of the covalent radii, which at a saddle can be a mere contact. Stiff vibrations are the harmonic ones above 1300 cm⁻¹, of the atoms around the reacting bonds alone. A slab's gap and edges are those of the whole thin slab at its k-points, surface states and underside included, so they aren't the material's own. Where a molecule has no bound empty level, its LUMO is a state of its box. The dipole is the whole cell's, and is positive where its positive end is on top. Bader's charges are from VASP's smooth valence density, in basins that critic2 found, and in tests lay up to 0.23 e from those of our DFT code (about 6% of Si's, and 10% of H's). ", "in_order": [{"state": "the surface before the step", "is": "a minimum", "lengths_Å": {"O118–In95": 2.34, "O118–In100": 2.28, "O118–In103": 2.29}, "stiff_vibrations_per_cm": [3776], "bonded_neighbours_Å": {"In95": "O114 2.12, O117 2.13, O82 2.19, O85 2.21, O72 2.26, O118 2.34", "In100": "O120 2.14, O119 2.15, O81 2.19, O83 2.21, O82 2.23, O118 2.28", "In103": "O88 2.13, O85 2.15, O115 2.15, O83 2.19, O118 2.29, Br121 2.80", "O118": "H122 0.97, In100 2.28, In103 2.29, In95 2.34"}, "bader_charges_e": {"In95": 1.93, "In100": 1.93, "In103": 1.89, "O118": -1.32}, "gap_eV": {"r²SCAN+rVV10": 1.41, "HSE06-D3(BJ)": 2.39}, "band_edges_from_the_vacuum_eV": {"r²SCAN+rVV10": {"highest_filled": -6.49, "lowest_empty": -5.08}, "HSE06-D3(BJ)": {"highest_filled": -7.21, "lowest_empty": -4.82}}, "dipole_e_Å": 0.0}, {"state": "the arriving gas", "is": "a molecule of HBr", "lengths_Å": {"Br123–H124": 1.42}, "stiff_vibrations_per_cm": [2650], "bonded_neighbours_Å": {"Br123": "H124 1.42", "H124": "Br123 1.42"}, "bader_charges_e": {"Br123": -0.13, "H124": 0.13}, "homo_lumo_gap_eV": {"r²SCAN+rVV10": 6.77, "HSE06-D3(BJ)": 7.31}}, {"state": "the surface after the step", "is": "a minimum", "lengths_Å": {"In103–Br123": 2.78}, "bonded_neighbours_Å": {"In95": "O114 2.11, O117 2.12, O82 2.19, O85 2.21, O72 2.23, Br123 2.87", "In100": "O120 2.14, O119 2.14, O81 2.17, O83 2.21, O82 2.23, Br123 2.78", "In103": "O88 2.10, O115 2.14, O85 2.15, O83 2.20, Br123 2.78, Br121 2.88", "Br123": "In103 2.78, In100 2.78, In95 2.87"}, "bader_charges_e": {"In95": 1.88, "In100": 1.87, "In103": 1.83, "Br123": -0.54}, "gap_eV": {"r²SCAN+rVV10": 1.43, "HSE06-D3(BJ)": 2.41}, "band_edges_from_the_vacuum_eV": {"r²SCAN+rVV10": {"highest_filled": -6.71, "lowest_empty": -5.28}, "HSE06-D3(BJ)": {"highest_filled": -7.44, "lowest_empty": -5.03}}, "dipole_e_Å": -0.22, "other_bonds_since_the_reactants": "In95–Br123 and In100–Br123 formed"}, {"state": "the leaving gas", "is": "a molecule of H₂O", "lengths_Å": {"O118–H124": 0.96}, "stiff_vibrations_per_cm": [1636, 3783, 3886], "bonded_neighbours_Å": {"O118": "H124 0.96, H122 0.96", "H124": "O118 0.96"}, "bader_charges_e": {"O118": -1.24, "H124": 0.62}, "homo_lumo_gap_eV": {"r²SCAN+rVV10": 7.19, "HSE06-D3(BJ)": 7.96}}]}, "structures": {"about": "Positions in Å of the reacting groups and the atoms that hold them, with the vacuum along +z. The minima and saddles are r²SCAN+rVV10's. The slab is periodic in its plane, so two bonded atoms may be printed a cell apart.", "the surface before the step": "O72 5.19 9.01 10.57; O81 8.82 13.34 11.88; O82 7.08 10.56 11.91; O83 5.50 13.28 11.99; O85 3.61 10.69 12.13; O88 1.89 13.16 12.23; In95 5.36 9.50 12.76; In100 7.22 12.45 13.08; In103 3.75 12.59 13.12; O114 3.83 8.23 13.48; O115 3.72 14.67 13.66; O117 6.92 8.32 13.62; O118 5.46 11.42 14.09; O119 7.23 14.39 13.98; O120 8.86 11.36 13.95; Br121 1.96 11.49 14.97; H122 5.47 11.32 15.05", "the surface after the step": "O72 5.18 9.01 10.57; O81 8.83 13.36 11.87; O82 7.05 10.57 11.94; O83 5.49 13.25 12.03; O85 3.63 10.70 12.18; O88 1.89 13.17 12.21; In95 5.36 9.44 12.76; In100 7.27 12.47 13.08; In103 3.70 12.62 13.14; O114 3.81 8.21 13.48; O115 3.71 14.70 13.65; O117 6.94 8.30 13.60; O119 7.25 14.42 13.97; O120 8.89 11.37 13.93; Br121 1.74 11.60 14.98; Br123 5.46 11.37 14.88"}, "notes_on_the_results": {"doubts": ["One of the potential's lowest adsorbed complexes reacted as DFT relaxed it, by this step or another, so there may be a way with no barrier."]}, "run_times": ["search for the lowest product with the learned potential PET-MAD and D3(BJ), 2 runs (122 to 124 atoms): 332 to 340 s each on 16 vCPUs (AMD EPYC).", "r²SCAN+rVV10 relaxation in VASP, with the learned potential PET-MAD choosing the steps (120 atoms): 1,173 s on 16 vCPUs (AMD EPYC).", "r²SCAN+rVV10 single point in VASP, after a rough start in RPBE, 13 runs (120 to 124 atoms): 522 to 6,969 s each on 32 vCPUs (AMD EPYC, Intel Xeon).", "r²SCAN+rVV10 relaxation of a molecule in VASP, with the learned potential PET-MAD choosing the steps, 2 runs (2 to 3 atoms): 61 to 116 s each on 8 vCPUs (AMD EPYC).", "r²SCAN+rVV10 single point of a molecule in VASP, after a rough start in RPBE, 2 runs (2 to 3 atoms): 95 to 135 s each on 8 vCPUs (AMD EPYC).", "r²SCAN+rVV10 relaxation in VASP, with the learned potential PET-MAD choosing the steps, 12 runs (121 to 124 atoms): 660 to 2,165 s each on 32 vCPUs (AMD EPYC, Intel Xeon).", "relaxations with the learned potential PET-MAD and D3(BJ), 2 runs (121 to 122 atoms): 166 to 170 s each on 8 vCPUs (AMD EPYC).", "search for the step's paths with the learned potential PET-MAD and D3(BJ), 2 runs (124 atoms): 3,284 to 13,004 s each on 16 vCPUs (AMD EPYC, Intel Xeon).", "starts for a second search with the learned potential PET-MAD and D3(BJ), 2 runs (124 atoms): 289 to 351 s each on 8 vCPUs (AMD EPYC).", "searches for saddles and their ends with a learned potential, and not DFT, 2 runs (124 atoms): 47 to 89 s each on one shared H100.", "single points on a second search's paths with the learned potential PET-MAD and D3(BJ), 2 runs (124 atoms): 54 to 63 s each on 4 vCPUs (AMD EPYC).", "r²SCAN+rVV10 search for saddles and their ends in VASP, with the learned potential PET-MAD choosing the steps, 2 runs (124 atoms): 12,246 to 72,788 s each on 32 vCPUs (AMD EPYC).", "first guesses at the step's saddles with the learned potential PET-MAD and D3(BJ) (124 atoms): 311 s on 16 vCPUs (AMD EPYC).", "relaxations with a learned potential, and not DFT (121 atoms): 21 s on one shared H100.", "rev-vdW-DF2 single point of a molecule in VASP, after a rough start in RPBE, 2 runs (2 to 3 atoms): 32 to 41 s each on 8 vCPUs (AMD EPYC, Intel Xeon).", "RPBE single point of a molecule in VASP, after a rough start in RPBE, 2 runs (2 to 3 atoms): 15 to 22 s each on 8 vCPUs (AMD EPYC, Intel Xeon).", "HSE06-D3(BJ) single point of a molecule in VASP, after a rough start in RPBE, 2 runs (2 to 3 atoms): 23 to 30 s each on 8 vCPUs (AMD EPYC).", "rev-vdW-DF2 single point in VASP, after a rough start in RPBE, 4 runs (121 to 122 atoms): 348 to 883 s each on 16 vCPUs (AMD EPYC, Intel Xeon).", "RPBE single point in VASP, after a rough start in RPBE, 4 runs (121 to 122 atoms): 305 to 590 s each on 16 vCPUs (AMD EPYC, Intel Xeon).", "HSE06-D3(BJ) single point in VASP, after a rough start in RPBE, 4 runs (121 to 122 atoms): 1,143 to 1,882 s each on 32 vCPUs (AMD EPYC, Intel Xeon).", "r²SCAN+rVV10 force constants by finite differences in VASP, 4 runs (121 to 122 atoms): 11,297 to 20,889 s each on 32 vCPUs (AMD EPYC, Intel Xeon).", "r²SCAN+rVV10 force constants by finite differences in VASP, 2 runs (2 to 3 atoms): 238 to 483 s each on 8 vCPUs (AMD EPYC, Intel Xeon)."]}